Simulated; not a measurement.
{"formula": "CsAlThS4", "space_group": "P2_1/m", "property": "refractive index and optical absorption", "method": {"name": "r²SCAN+rVV10 by independent particles, moved to HSE06's gap, without excitons, local fields, phonons or spin–orbit coupling", "program": "dft", "known_error": "In our tests on 54 crystals with direct gaps over 1.2 eV, it missed the refractive index measured below the gap by 3% on average, while Abbe numbers were about a quarter too high, and absorption near the edge was often only half the measured."}, "notes": ["The onsets share the error of HSE06's gap. In our tests on 150 semiconductors to which it gave 1 to 4 eV, HSE06 missed the measured gap by 0.3 eV on average, and was up to about 1 eV too narrow in ionic ones.", "Coordinates of k are in the reciprocal axes of the conventional cell.", "The remaining notes are on the crystal's structure and ground state.", "The gap in r²SCAN+rVV10 is typically 20 to 30% too narrow, by our tests."], "structure": {"cell": {"a": 6.553, "b": 6.673, "c": 9.432, "beta": 109.37}, "sites": [["Cs", "2e", 0.2381, 0.25, 0.4416], ["Al", "2e", 0.7167, 0.25, 0.8314], ["Th", "2e", 0.267, 0.25, 0.9493], ["S", "2e", 0.9155, 0.25, 0.6828], ["S", "2e", 0.9328, 0.25, 0.0713], ["S", "4f", 0.4842, 0.5061, 0.8026]], "relaxed_in": "r²SCAN+rVV10", "starting_structure": "a calculated one from the Alexandria database"}, "values": {"refractive_index_at_long_wavelengths": 2.21, "electronic_permittivity": 4.9, "refractive_index_at_589_nm": 2.31, "refractive_index_at_589_nm_by_polarisation": {"perpendicular to the ab plane": 2.26, "along b": 2.33, "along a": 2.35}, "birefringence_at_long_wavelengths": 0.077, "birefringence_at_589_nm": 0.099, "abbe_number": 16, "onset_of_direct_absorption_at_1_per_μm_eV": 3.66, "onset_above_band_gap_eV": 0.43, "onset_of_direct_absorption_at_10_per_μm_eV": 4.03, "direct_absorption_at_589_nm_per_μm": 0, "efficiency_of_an_ideal_solar_cell_0.5_μm_thick_by_direct_absorption_percent": 0.7}, "ground_state": {"method": "r²SCAN+rVV10", "program": "dft", "energy_above_hull_meV_per_atom": 40, "magnetic_order": "none"}, "notes_on_the_results": {"notes": ["Every transition is moved up by 0.50 eV, which makes the least direct gap 3.44 eV, as in HSE06. The band gap in HSE06 is 3.23 eV, and without phonons nothing is absorbed between the two.", "The transition across r²SCAN+rVV10's least direct gap, at a point near k = (0.32, 0, −0.11), is forbidden or nearly so: its Kane energy 2|p|²/m is under 0.01 eV. The first transition at that point whose mean Kane energy is 1 eV or more lies 0.84 eV higher.", "Some polarisation reaches 1 per μm at 3.58 eV, and at 3.87 eV all of them do, a spread of 0.28 eV. The first polarisation lies along b and the last at 34° from a, 90° apart.", "Up to 10 eV, the mean ε₂, smoothed by 0.1 eV, has peaks of 6.2 at 4.9 eV and 7.0 at 8.2 eV."]}, "run_times": {"this_property": ["HSE06 single point with band energies (14 atoms, 24 k-points, bands at 7 k-points): 19 s on 16 vCPUs (Intel Xeon).", "r²SCAN+rVV10 single point with independent-particle optics (14 atoms, 54 k-points, 142 bands, k·p interpolation between the k-points): 2.8 min on 4 vCPUs (Intel Xeon).", "r²SCAN+rVV10 single point with independent-particle optics (14 atoms, 54 k-points, 1 k-point for the optics, 54 empty bands): 61 s on 4 vCPUs (Intel Xeon).", "Together these used 20 vCPU-minutes."]}}